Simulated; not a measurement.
{"formula": "SnF4", "space_group": "I4/mmm", "property": "an error bar on a formation energy", "method": {"name": "BEEF-vdW's ensemble, starting from the crystal as relaxed in r²SCAN+rVV10", "program": "VASP 6.6.1", "settings": {"compare": "elements"}, "run_in": "BEEF-vdW", "as_run": ["Energies in BEEF-vdW, by VASP. Each spread is one standard deviation over its ensemble of functionals, with the structures and densities held.", "The crystal was relaxed again in BEEF-vdW, and its volume grew by 17.6%."], "by_quantity": ["formation energy: BEEF-vdW, with its ensemble's spread"], "in_general": "The crystal, its elements and competing phases are relaxed in BEEF-vdW, a trained functional with an ensemble of variants (Wellendorff et al., 2012). Of our 124 nonmagnetic compounds, 65% had a measured enthalpy within one spread. BEEF-vdW's formation enthalpies were 0.18 eV per atom too shallow for insulators, 0.12 for carbides, nitrides and borides, and about right for intermetallics. The spread misses errors that all variants share, as in NiO. VASP gives the energies, their parts, forces and stresses, and ASE makes the ensemble's members from the parts. Our own scripts step the structures to their minima, take differences between phases, and work out the members' spread and shares."}, "notes": ["Energies in BEEF-vdW, by VASP. Each spread is one standard deviation over its ensemble of functionals, with the structures and densities held.", "It wasn't set against any competing phase."], "caution": "Some of these results are doubtful; see the notes after them.", "values": {"formation_energy_in_BEEF-vdW_in_eV_per_atom": "-2.479 (relaxed again to a c axis 11% longer than its ground state's)", "spread_of_the_formation_energy_over_BEEF-vdW's_ensemble_in_eV_per_atom": "0.209 (relaxed again to a c axis 11% longer than its ground state's)"}, "structure": {"cell": {"a": 4.062, "c": 7.67}, "sites": [["Sn", "2a", 0, 0, 0], ["F", "4c", 0, 0.5, 0], ["F", "4e", 0, 0, 0.2462]], "relaxed_in": "r²SCAN+rVV10", "starting_structure": "a measured one from the Crystallography Open Database"}, "notes_on_the_results": {"notes": ["The crystal was relaxed again in BEEF-vdW, and its volume grew by 17.6%.", "Formation energy: −2.479 eV per atom, with a spread of 0.209, from grey Sn (space group Fd-3m) and F₂ molecules.", "In BEEF-vdW the crystal relaxed again to a c axis 11% longer than its ground state's. So a difference from a value for the ground state's structure may be partly the structure's."], "on_the_method": {"uncertainty_of_the_calculation": {"formation energy": "0.21 eV per atom"}}}, "run_times": {"this_calculation": ["VASP, BEEF-vdW single point (5 atoms, 75 k-points, light settings): 12 s on 16 vCPUs (Intel Xeon).", "The learned potential PET-OMat, finite-difference Hessian to precondition DFT's relaxation, 3 runs (5 atoms): 8 to 9 s each on 4 vCPUs (AMD EPYC), summing to 25 s.", "VASP, BEEF-vdW relaxation, 3 runs (5 atoms): from 80 s (245 k-points, 3 steps) to 94 s (75 k-points, 7 steps) on 16 vCPUs (AMD EPYC), summing to 4.3 min.", "VASP, BEEF-vdW single point with its error ensemble, 3 runs: from 25 s (5 atoms, 245 k-points) to 3.0 min (2 atoms, 1 k-point) on 16 vCPUs, summing to 3.9 min.", "Together these used 2.3 vCPU-hours."]}}